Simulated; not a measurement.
{"formula": "Sr2RhTeO6", "space_group": "C2/m", "property": "band gap", "method": {"name": "HSE06, without phonons or spin–orbit coupling", "program": "dft", "known_error": "In our one test on a magnet of a 4d or 5d metal HSE06's gap was about 2 eV wider than the measured one, and in 44 magnetic insulators of 3d metals it missed by 0.7 eV on average."}, "notes": ["Whether the gap is direct is judged in the zone of the magnetic cell, which is twice as large as the crystal's primitive cell and folds its bands.", "Spin–orbit coupling, which is left out, may change this gap.", "An atomic sphere holds only a third to three quarters of a 4d or 5d ion's spin.", "The remaining notes are on the crystal's structure and ground state.", "The magnetic orders were compared without spin–orbit coupling, which is strong on Rh, and can change which is lowest.", "r²SCAN can choose the wrong magnetic order, or give one to a crystal that really has none."], "structure": {"cell": {"a": 10.849, "b": 5.404, "c": 4.955, "beta": 108.2}, "sites": [["Sr", "4i", 0.2284, 0, 0.7164], ["Rh", "2a", 0, 0, 0], ["Te", "2d", 0, 0.5, 0.5], ["O", "4i", 0.3293, 0, 0.2347], ["O", "8j", 0.0722, 0.25, 0.3024]], "relaxed_in": "r²SCAN", "starting_structure": "a calculated one from the Alexandria database"}, "values": {"band_gap_eV": 2.28, "gap_type": "indirect", "least_direct_gap_eV": 2.37, "band_gap_with_spin_orbit_eV": null, "sizes_of_the_largest_moments_within_atomic_spheres_μB": {"Rh": 0.67}}, "ground_state": {"method": "r²SCAN", "program": "dft", "energy_above_hull_meV_per_atom": 87, "band_gap_eV": 0.64, "band_gap_with_spin_orbit_eV": 0.6, "magnetic_order": "antiferromagnetic"}, "notes_on_the_results": {"notes": ["HSE06 with spin–orbit coupling isn't set up here for magnets. The change that the coupling makes in r²SCAN would leave a gap of 2.24 eV, but what it does to this partly filled shell there needn't hold in HSE06."]}, "run_times": {"this_property": ["HSE06 single point with band energies (20 atoms, 36 k-points, bands at 6 k-points, spin-polarised): 60 s on 16 vCPUs (AMD EPYC)."]}}